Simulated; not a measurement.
{"series": "Permittivity and gap: a (101) superlattice of rutile TiO₂ and another oxide, with 3 and 1 planes of cations in turn, stress-free", "what_changes": "that oxide", "about": "These values are gathered from the members' own records, and the series may have further members that aren't given here. A pair of members is compared in the methods that have both. The methods disagree on it if two put it in opposite orders, each by more than any stated margin, and it's otherwise too close to tell if one is within that margin. Signs are counted likewise. A percentage is null where the mean size is within the margin. Agreement between methods doesn't show that they're right.", "quantities": [{"quantity": "1000 over the static permittivity normal to the layers", "methods_and_checks": ["DFT in VASP at 0 K, in small ordered cells, from structures that the learned potential PET-MAD proposed. Each functional has its own relaxations. A ferroelectric cell's permittivity is that of one frozen domain. So a dopant or strain that makes it more polar can lower it here, and yet raise it at room temperature, by bringing the Curie point nearer. No such permittivity has a check against measurements. Of the checks against measurements that bear on such cells, r²SCAN+rVV10 passed 1 and missed 2, as the members' records say. None was of a superlattice. Undoped rutile TiO₂ is much too soft here. Its permittivity in r²SCAN+rVV10 is about 270 along a and 440 along c, against a measured 90 and 167 at room temperature, and 115 and 251 at 4 K (Samara and Peercy). So it probably turns polar too readily with strain or dopants. In PBEsol even the stress-free crystal distorts, by its vibration at (½, ½, ¼), which the real one doesn't."], "members": [{"member": "GeO₂", "LDA": 19.5}, {"member": "HfO₂", "note": "By formal charges, its ions' shifts give a polarisation in µC/cm² of 0 in r²SCAN+rVV10, 12.3 in PBEsol and 0 in the LDA. Its own record lists a doubt.", "LDA": 9.6}, {"member": "SiO₂", "LDA": 14.2}, {"member": "SnO₂", "note": "By formal charges, its ions' shifts give a polarisation in µC/cm² of 0.7 in r²SCAN+rVV10, 3.6 in PBEsol and 0 in the LDA. Its own record lists a doubt.", "LDA": 23.7}, {"member": "ZrO₂", "note": "Its own record lists a doubt.", "LDA": 7.7}], "agreement": {"margin": 0.4, "all methods": {"on_each_member's_sign": {"agree": 5, "disagree": 0}, "on_each_pair's_order": {"agree": 10, "disagree": 0}}}}, {"quantity": "1000 over the mean static permittivity", "methods_and_checks": ["DFT in VASP at 0 K, in small ordered cells, from structures that the learned potential PET-MAD proposed. Each functional has its own relaxations. A ferroelectric cell's permittivity is that of one frozen domain. So a dopant or strain that makes it more polar can lower it here, and yet raise it at room temperature, by bringing the Curie point nearer. No such permittivity has a check against measurements. Of the checks against measurements that bear on such cells, r²SCAN+rVV10 passed 1 and missed 2, as the members' records say. None was of a superlattice. Undoped rutile TiO₂ is much too soft here. Its permittivity in r²SCAN+rVV10 is about 270 along a and 440 along c, against a measured 90 and 167 at room temperature, and 115 and 251 at 4 K (Samara and Peercy). So it probably turns polar too readily with strain or dopants. In PBEsol even the stress-free crystal distorts, by its vibration at (½, ½, ¼), which the real one doesn't."], "members": [{"member": "GeO₂", "LDA": 14.0}, {"member": "HfO₂", "note": "By formal charges, its ions' shifts give a polarisation in µC/cm² of 0 in r²SCAN+rVV10, 12.3 in PBEsol and 0 in the LDA. Its own record lists a doubt.", "LDA": 4.8}, {"member": "SiO₂", "LDA": 12.6}, {"member": "SnO₂", "note": "By formal charges, its ions' shifts give a polarisation in µC/cm² of 0.7 in r²SCAN+rVV10, 3.6 in PBEsol and 0 in the LDA. Its own record lists a doubt.", "LDA": 11.0}, {"member": "ZrO₂", "note": "Its own record lists a doubt.", "LDA": 6.1}], "agreement": {"margin": 0.3, "all methods": {"on_each_member's_sign": {"agree": 5, "disagree": 0}, "on_each_pair's_order": {"agree": 3, "disagree": 5, "too_close_to_tell": 2}}}}, {"quantity": "the permittivity between fields of ±1 MV/cm normal to the layers", "methods_and_checks": ["DFT in VASP at 0 K, in small ordered cells, from structures that the learned potential PET-MAD proposed. Each functional has its own relaxations. Of the checks against measurements that bear on such cells, r²SCAN+rVV10 passed none and missed 1, as the members' records say. None was of a superlattice."], "members": [{"member": "GeO₂", "LDA": 51.0}, {"member": "HfO₂", "note": "Its own record lists a doubt.", "LDA": 103.0}, {"member": "SiO₂", "LDA": 68.8}, {"member": "SnO₂", "note": "Its own record lists a doubt.", "LDA": 42.1}, {"member": "ZrO₂", "note": "Its own record lists a doubt.", "LDA": 127.0}], "agreement": {"margin": 3.8, "all methods": {"on_each_member's_sign": {"agree": 5, "disagree": 0}, "on_each_pair's_order": {"agree": 10, "disagree": 0}}}}, {"quantity": "the gap, in eV", "methods_and_checks": ["DFT in VASP at 0 K, in small ordered cells, from structures that the learned potential PET-MAD proposed. Each functional has its own relaxations, but for the hybrids and any G₀W₀, which are on the r²SCAN+rVV10 structures. Of the checks against measurements that bear on such cells, HSE06 passed 1 and missed none, as the members' records say. None was of a superlattice."], "members": [{"member": "GeO₂", "LDA": 1.91, "HSE06": 3.55, "dielectric-dependent hybrid": 3.3}, {"member": "HfO₂", "note": "Its own record lists a doubt.", "LDA": 2.0, "HSE06": 3.58, "dielectric-dependent hybrid": 3.34}, {"member": "SiO₂", "LDA": 1.85, "HSE06": 3.48, "dielectric-dependent hybrid": 3.26}, {"member": "SnO₂", "note": "Its own record lists a doubt.", "LDA": 1.99, "HSE06": 3.6, "dielectric-dependent hybrid": 3.41}, {"member": "ZrO₂", "note": "Its own record lists a doubt.", "LDA": 2.02, "HSE06": 3.6, "dielectric-dependent hybrid": 3.34}], "agreement": {"margin": 0.02, "all methods": {"on_each_member's_sign": {"agree": 5, "disagree": 0}, "on_each_pair's_order": {"agree": 7, "disagree": 1, "too_close_to_tell": 2}}}}]}